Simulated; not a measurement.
{"material": "amorphous SiO₂/largely crystalline HfO₂ with an oxide layer of 75% Ho and 25% Ge", "family": "dipole layers between amorphous silica and largely crystalline hafnia", "design": {"dopant": "Ho", "codopant": "Ge", "share": 25}, "added_cations_1e14_per_cm2": {"Ge": 1.81, "Ho": 5.44}, "method": "Learned potentials made this structure. NEP89 quenched the two films, and PET-MAD relaxed them, and then, with every mass set to 25 u, melted the middle of the stack at 5000 K, held it at 3200 K for 4.5 ps, cooled it to 1400 K in 9 ps and then to 100 K, and relaxed it. r²SCAN in our DFT code at 500 eV (PAW, Γ point, dipole correction) then relaxed it for up to 12 steps, towards 0.12 eV/Å. Atoms tagged 0 stayed where the potentials put them, and those tagged 2 moved as one body. The undoped stacks' and crystalline oxides' values were calculated beforehand in our DFT code, with the same PAW files. A threshold shift is the vacuum step of a blank, which is the same stack with a layer of HfO₂, less this stack's. The learned potential is poor for open 4f shells, so it melted Y in place of Ho, and only the DFT relaxation tells the two apart. There Ho is trivalent, with its 4f electrons held in the core, so their levels are left out of the gap.", "check_against_measurements": "This method missed its check: for six elements, differences between mean shifts were 0.32 V off, where 0.25 was allowed and predicting no change gives 0.44. That supports a large change's direction, and not its size. The other quantities are unchecked. No measured shift was compared for Ge. No measured shift was compared for Ho.", "limits": "There is no silicon channel, gate metal or fixed charge, and the layer was put at the interface by hand. The potentials have no explicit long-range electrostatics. PET-MAD's energies favour large dipoles more than r²SCAN's do, so it probably exaggerates differences between layers. The slab's free faces can set its gap. The melt's height is fixed by an assumed volume for each oxide, which the added thickness mostly repeats.", "note": "This is one small glass. Its step scatters from glass to glass by 0.6 to 1.2 V, depending on the layer, so only the mean of many is a prediction. A state's shares are as our DFT code divides it among the atoms, and another division would give other shares.", "caution": "Some of these results are doubtful; see the notes after them.", "zero_of_the_shifts": "The blank only adds HfO₂ to HfO₂, which should shift nothing, yet its vacuum step lies 0.26 ± 0.05 V from that of the stack with no layer, for an unknown cause. So the zero of these shifts is unsure by about that much, and those from the blank were mostly more negative than the measured ones.", "threshold_shift_of_all_cells_V": {"mean": -0.332, "standard_error": 0.077, "cells": 127, "mean_from_the_stack_with_no_layer": -0.067}, "r2SCAN": {"vacuum_step_hafnia_less_silica_eV": -1.436, "slab_gap_eV": 3.805, "highest_filled_state_shares": {"O": 0.94, "Si": 0.01, "Hf": 0.01, "Ho": 0.04, "Ge": 0.0}, "lowest_empty_state_shares": {"O": 0.51, "Si": 0.01, "Hf": 0.41, "Ho": 0.06, "Ge": 0.03}, "threshold_shift_V": -0.089, "largest_force_left_eV_per_angstrom": 0.548, "dopants": {"Ge": {"effective_coordination_number": 3.97, "oxygen_bond_angstrom": 1.759, "share_of_its_oxygens_on_Si": 0.25, "share_of_its_oxygens_on_Hf": 0.62}, "Ho": {"effective_coordination_number": 5.52, "oxygen_bond_angstrom": 2.269, "share_of_its_oxygens_on_Si": 0.29, "share_of_its_oxygens_on_Hf": 0.71}}, "Si_O_Si_bridges": 44, "oxygens_on_one_Si": 9, "O_O_bonds": 0}, "structure_from_the_learned_potentials": {"cell_angstrom": [10.5, 10.5, 29.0], "elements": "O Si Si O O O Si O O O O Si O Si Si O Si Si O O O Si Si O O O O O O O O O Si O O O Si Si O O O Si O O O O Si O Si O Si O O O O Si O O Si Si O O Si Si O O Si O Si O O O Hf O O Hf O O Hf O O O Hf Hf Hf O O Hf O O Hf O O Hf O O O Hf O O O O O O Hf Hf O O O O O O O O O O O Hf Hf O O O O O O Hf Hf O O Hf O O Hf Hf Hf O O O O Hf O Hf Hf Hf O O Ho Ge O O O Ho Ho O O O O Ge Ho Ho O O O O Ho", "tags": "110111100111101011111011101101111001010000000011000001100111110010010000122122112221122122111222111111122111211212221221112122122211222221111221111111111111111111111", "positions_angstrom": [[1.574, 2.28, 9.184], [1.819, 8.107, 9.375], [0.545, 3.571, 8.794], [1.211, 1.738, 11.883], [0.67, 4.053, 10.389], [9.43, 1.927, 13.09], [4.528, 2.052, 11.759], [4.433, 6.752, 5.207], [5.133, 9.379, 5.703], [8.7, 9.332, 10.294], [4.848, 5.542, 9.423], [8.215, 6.433, 11.2], [8.693, 9.0, 14.784], [8.955, 9.348, 6.844], [6.175, 8.595, 11.437], [5.259, 4.156, 5.263], [9.856, 8.718, 11.259], [7.252, 8.679, 14.068], [10.29, 9.967, 12.225], [5.933, 2.853, 12.278], [7.832, 5.062, 12.021], [8.358, 6.497, 8.097], [3.173, 8.35, 11.967], [3.306, 3.032, 11.222], [4.934, 1.248, 10.402], [4.256, 7.725, 7.644], [8.808, 6.291, 9.663], [6.799, 7.178, 11.001], [6.817, 6.023, 8.021], [4.164, 1.258, 13.12], [7.235, 7.074, 14.087], [7.151, 9.304, 12.54], [5.861, 0.36, 9.416], [9.848, 2.943, 7.82], [9.446, 10.3, 8.058], [4.776, 8.42, 12.204], [4.066, 5.213, 5.641], [1.765, 2.771, 10.733], [5.896, 3.523, 7.673], [5.955, 1.586, 5.748], [10.474, 4.151, 5.53], [6.244, 3.152, 6.127], [1.408, 8.662, 7.881], [2.59, 8.597, 5.64], [10.284, 9.016, 5.918], [8.441, 7.936, 7.417], [6.374, 4.356, 11.711], [9.648, 1.253, 10.422], [6.064, 0.06, 6.361], [7.864, 3.404, 5.941], [1.165, 8.214, 6.348], [2.559, 4.74, 5.193], [1.379, 4.453, 7.697], [7.369, 0.952, 9.337], [2.434, 9.238, 13.058], [1.242, 4.994, 6.145], [0.971, 6.608, 6.176], [2.444, 6.62, 9.142], [10.205, 1.089, 11.946], [8.802, 0.239, 9.479], [5.926, 9.396, 10.07], [6.638, 4.064, 10.112], [9.262, 3.897, 6.605], [3.867, 6.323, 8.434], [2.89, 8.815, 10.398], [5.434, 0.229, 7.861], [4.122, 8.143, 6.046], [0.49, 8.146, 10.277], [6.134, 4.733, 8.735], [9.126, 5.378, 7.247], [7.634, 10.082, 6.204], [3.843, 5.244, 7.24], [9.236, 5.195, 19.509], [5.583, 7.647, 21.99], [5.582, 10.37, 21.796], [9.415, 10.06, 16.302], [9.082, 7.646, 21.988], [7.334, 5.16, 23.751], [9.517, 2.605, 14.967], [5.948, 3.022, 19.043], [9.085, 10.37, 21.797], [0.332, 2.72, 23.801], [9.082, 3.868, 23.378], [0.244, 2.451, 18.206], [7.065, 7.398, 18.478], [3.831, 5.161, 23.751], [9.08, 2.396, 21.988], [7.322, 2.064, 17.913], [3.832, 7.969, 23.803], [7.332, 2.719, 23.807], [9.021, 9.972, 19.602], [0.334, 1.323, 20.146], [0.301, 0.759, 15.384], [9.084, 9.117, 23.38], [0.333, 7.969, 23.803], [0.333, 10.411, 23.754], [0.865, 6.333, 15.357], [1.832, 0.092, 19.695], [8.786, 3.41, 18.484], [3.836, 6.314, 20.215], [5.852, 0.536, 17.847], [7.354, 5.986, 20.104], [5.671, 5.727, 18.143], [0.331, 5.161, 23.751], [2.083, 3.867, 23.378], [5.245, 4.758, 19.759], [3.637, 3.946, 16.54], [6.175, 9.66, 14.858], [7.332, 10.41, 23.754], [8.684, 4.383, 15.137], [5.251, 8.536, 18.646], [9.084, 5.12, 21.794], [7.446, 0.944, 19.964], [2.083, 10.37, 21.796], [5.583, 5.121, 21.795], [5.583, 2.396, 21.991], [1.948, 1.32, 18.084], [5.583, 3.867, 23.378], [7.332, 6.532, 22.278], [3.886, 0.602, 19.964], [0.616, 3.324, 16.256], [0.438, 9.261, 19.446], [2.083, 2.395, 21.989], [0.311, 6.356, 20.16], [3.832, 2.72, 23.804], [3.832, 1.28, 22.279], [5.778, 10.14, 19.703], [7.333, 7.969, 23.805], [2.082, 5.121, 21.795], [2.083, 9.117, 23.379], [9.336, 0.907, 18.011], [3.442, 3.902, 19.332], [0.332, 6.531, 22.277], [5.583, 9.117, 23.38], [0.331, 1.281, 22.278], [2.082, 7.647, 21.987], [3.832, 10.411, 23.755], [8.14, 1.404, 15.801], [8.282, 9.127, 17.83], [2.118, 5.479, 19.545], [2.758, 8.735, 16.081], [7.332, 1.281, 22.28], [3.832, 6.532, 22.277], [2.094, 4.68, 15.601], [2.109, 6.307, 17.64], [2.795, 6.756, 12.189], [4.093, 2.198, 17.827], [3.623, 5.586, 13.175], [8.786, 6.27, 17.892], [3.926, 6.042, 14.873], [2.482, 4.305, 13.685], [2.366, 0.156, 14.573], [5.79, 1.353, 14.745], [0.619, 4.07, 19.226], [5.167, 5.228, 12.383], [0.073, 8.466, 16.651], [7.389, 8.809, 20.097], [1.532, 7.551, 16.488], [5.58, 5.172, 16.094], [4.937, 9.047, 16.552], [6.1, 2.907, 16.399], [4.059, 0.72, 15.868], [6.55, 7.335, 16.512], [9.275, 7.386, 12.006], [8.881, 6.581, 15.559]]}, "structure_after_r2SCAN": {"cell_angstrom": [10.5, 10.5, 29.0], "elements": "O Si Si O O O Si O O O O Si O Si Si O Si Si O O O Si Si O O O O O O O O O Si O O O Si Si O O O Si O O O O Si O Si O Si O O O O Si O O Si Si O O Si Si O O Si O Si O O O Hf O O Hf O O Hf O O O Hf Hf Hf O O Hf O O Hf O O Hf O O O Hf O O O O O O Hf Hf O O O O O O O O O O O Hf Hf O O O O O O Hf Hf O O Hf O O Hf Hf Hf O O O O Hf O Hf Hf Hf O O Ho Ge O O O Ho Ho O O O O Ge Ho Ho O O O O Ho", "tags": "110111100111101011111011101101111001010000000011000001100111110010010000122122112221122122111222111111122111211212221221112122122211222221111221111111111111111111111", "positions_angstrom": [[1.63, 2.321, 9.148], [1.851, 8.153, 9.356], [0.545, 3.571, 8.794], [1.339, 1.788, 11.833], [0.674, 4.067, 10.378], [9.434, 2.166, 12.718], [4.594, 2.222, 11.571], [4.433, 6.752, 5.207], [5.133, 9.379, 5.703], [8.723, 9.39, 10.324], [4.845, 5.523, 9.421], [8.276, 6.528, 11.167], [8.715, 9.144, 14.628], [8.955, 9.348, 6.844], [6.221, 8.626, 11.453], [5.259, 4.156, 5.263], [9.904, 8.802, 11.274], [7.132, 8.786, 14.278], [10.319, 10.082, 12.207], [5.99, 2.989, 12.21], [7.901, 5.152, 11.978], [8.358, 6.497, 8.097], [3.193, 8.533, 11.796], [3.372, 3.206, 11.08], [5.004, 1.453, 10.222], [4.256, 7.725, 7.644], [8.877, 6.343, 9.645], [6.854, 7.24, 10.902], [6.817, 6.023, 8.021], [4.236, 1.387, 12.873], [7.243, 7.089, 14.111], [7.155, 9.191, 12.616], [5.918, 0.428, 9.383], [9.848, 2.943, 7.82], [9.446, 10.3, 8.058], [4.776, 8.396, 12.118], [4.066, 5.213, 5.641], [1.834, 2.851, 10.674], [5.896, 3.523, 7.673], [5.955, 1.586, 5.748], [10.474, 4.151, 5.53], [6.244, 3.152, 6.127], [1.408, 8.662, 7.881], [2.59, 8.597, 5.64], [10.284, 9.016, 5.918], [8.441, 7.936, 7.417], [6.455, 4.48, 11.63], [9.814, 1.263, 10.268], [6.064, 0.06, 6.361], [7.864, 3.404, 5.941], [1.165, 8.214, 6.348], [2.559, 4.74, 5.193], [1.379, 4.453, 7.697], [7.429, 1.011, 9.306], [2.481, 9.484, 12.833], [1.242, 4.994, 6.145], [0.971, 6.608, 6.176], [2.454, 6.648, 9.146], [10.301, 1.174, 11.813], [8.841, 0.264, 9.46], [5.966, 9.529, 10.144], [6.736, 4.097, 10.069], [9.262, 3.897, 6.605], [3.867, 6.323, 8.434], [2.964, 8.979, 10.218], [5.434, 0.229, 7.861], [4.122, 8.143, 6.046], [0.558, 8.234, 10.317], [6.134, 4.733, 8.735], [9.126, 5.378, 7.247], [7.634, 10.082, 6.204], [3.843, 5.244, 7.24], [9.498, 5.817, 18.938], [5.867, 8.251, 21.449], [5.866, 10.974, 21.256], [9.587, 10.475, 15.819], [9.366, 8.25, 21.448], [7.618, 5.764, 23.21], [9.798, 2.95, 14.511], [6.225, 3.671, 18.52], [9.369, 10.974, 21.256], [0.616, 3.324, 23.26], [9.367, 4.472, 22.837], [0.486, 2.989, 17.772], [7.286, 8.072, 17.95], [4.116, 5.765, 23.21], [9.365, 3.0, 21.448], [7.581, 2.702, 17.368], [4.116, 8.573, 23.262], [7.616, 3.323, 23.266], [9.314, 10.587, 19.117], [0.589, 1.856, 19.638], [0.496, 1.158, 14.865], [9.368, 9.721, 22.839], [0.617, 8.573, 23.262], [0.618, 11.015, 23.213], [1.14, 6.826, 14.829], [2.124, 0.647, 19.174], [9.054, 4.002, 17.99], [4.108, 6.943, 19.663], [6.118, 1.166, 17.366], [7.628, 6.634, 19.55], [5.995, 6.381, 17.539], [0.616, 5.765, 23.21], [2.367, 4.471, 22.837], [5.545, 5.427, 19.182], [3.893, 4.463, 16.143], [6.261, 10.241, 14.583], [7.616, 11.014, 23.213], [9.227, 4.798, 14.64], [5.477, 9.158, 18.276], [9.368, 5.724, 21.253], [7.745, 1.565, 19.472], [2.368, 10.973, 21.256], [5.867, 5.725, 21.254], [5.867, 3.0, 21.45], [2.227, 1.913, 17.635], [5.867, 4.471, 22.837], [7.616, 7.136, 21.737], [4.176, 1.235, 19.456], [0.887, 3.719, 15.865], [0.71, 9.846, 18.908], [2.367, 2.999, 21.448], [0.569, 6.961, 19.606], [4.117, 3.324, 23.263], [4.116, 1.884, 21.738], [6.084, 10.783, 19.226], [7.617, 8.572, 23.264], [2.366, 5.724, 21.254], [2.367, 9.72, 22.838], [9.598, 1.452, 17.485], [3.739, 4.516, 18.867], [0.616, 7.135, 21.736], [5.868, 9.721, 22.839], [0.615, 1.885, 21.737], [2.366, 8.251, 21.446], [4.117, 11.015, 23.214], [8.335, 1.867, 15.346], [8.54, 9.681, 17.389], [2.393, 6.041, 19.054], [2.969, 9.308, 15.694], [7.616, 1.885, 21.739], [4.116, 7.136, 21.736], [2.308, 5.132, 15.316], [2.341, 6.773, 17.087], [2.727, 6.948, 11.9], [4.356, 2.799, 17.402], [3.655, 5.848, 12.856], [8.959, 6.831, 17.269], [3.984, 6.484, 14.473], [2.583, 4.556, 13.413], [2.548, 0.556, 14.213], [5.981, 1.867, 14.4], [0.876, 4.664, 18.716], [5.25, 5.368, 12.247], [0.323, 8.941, 16.148], [7.667, 9.415, 19.61], [1.789, 8.055, 15.954], [5.846, 5.877, 15.467], [4.995, 9.878, 16.291], [6.404, 3.542, 15.866], [4.198, 1.369, 15.548], [6.503, 8.29, 15.974], [9.332, 7.454, 12.025], [9.352, 6.918, 15.028]]}, "notes_on_the_results": {"known_limit": "Where our DFT code holds a lanthanide's 4f shell in the core, it uses pslibrary's PAW files with an added f projector. That projector was set by agreement with VASP, so a repeat in VASP isn't wholly independent. "}, "run_times": ["melt and quench of 2 cells with the learned potential PET-MAD, 64 runs (165 atoms): 2,125 to 6,753 s each on 4 vCPUs (AMD EPYC, Intel Xeon).", "r²SCAN relaxation in our DFT code, 128 runs (165 atoms): 125 to 867 s each on 16 vCPUs (AMD EPYC, Intel Xeon).", "HSE06 single point in our DFT code, 4 runs (165 atoms): 452 to 1,089 s each on 16 vCPUs (AMD EPYC, Intel Xeon)."]}